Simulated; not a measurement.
{"series": "Core levels after a step on bare Ta(110): BL₃ dissociates at its bond to L", "what_changes": "the ligand L", "about": "These values are gathered from the members' own records, and the series may have further members that aren't given here. A pair of members is compared in the methods that have both. The methods disagree on it if two put it in opposite orders, each by more than any stated margin, and it's otherwise too close to tell if one is within that margin. Signs are counted likewise. A percentage is null where the mean size is within the margin. Agreement between methods doesn't show that they're right.", "quantities": [{"quantity": "B 1s binding energy from the Fermi level, in eV", "methods_and_checks": ["Plane-wave PAW DFT in VASP 6.6.1, as the difference of total energies with and without a core hole, corrected on a surface for the hole's periodic images. Each functional takes the same structure, which r²SCAN+rVV10 in our DFT code relaxed, mostly from a learned potential's proposal. Each element's binding energies are tied to one measured line, so the functionals' agreement on their size shows little, and it's their changes between members that test them. The runs have a frozen core, and on our test molecules r²SCAN's 2p shifts of Al, Si, P and S were on average 6 to 7% larger than all-electron PySCF's, by up to 0.6 eV, and some metals' were off by as large a share or more. A small shift whose initial- and final-state parts nearly cancel can be off by a larger one. A member with unlike atoms of an element gives the sort that its note names. Unless the quantity names an element, that atom can be of another element from one member to the next, as the one that binds comes first. Outside metals each face has its own zero, its vacuum level, so a change of binding energy between faces includes that of their potentials, and spectra wouldn't show it as it stands. Members can differ in their site and coverage, and their own records have the known errors."], "members": [{"member": "Cl", "note": "1s of B in BCl2, bonded to 2 Cl, and to 3 Ta of the surface; its sort is unchecked against measurements", "r²SCAN": 189.51, "RPBE": 189.86, "PBEsol": 189.89}, {"member": "H (monomer)", "note": "1s of B in BH2, bonded to 2 H, and to 4 Ta of the surface; its sort is unchecked against measurements", "r²SCAN": 187.62, "RPBE": 188.08, "PBEsol": 188.04}], "agreement": {"margin": 0.1, "all methods": {"on_each_member's_sign": {"agree": 2, "disagree": 0}, "on_each_pair's_order": {"agree": 1, "disagree": 0}}, "RPBE against r²SCAN": {"on_each_member's_sign": {"agree": 2, "disagree": 0}, "on_each_pair's_order": {"agree": 1, "disagree": 0}, "mean_difference": 0.405, "mean_absolute_difference_as_percent_of_the_mean_size": 0.2, "mean_absolute_difference_in_changes_between_members_as_percent_of_their_mean_size": 5.8}, "PBEsol against r²SCAN": {"on_each_member's_sign": {"agree": 2, "disagree": 0}, "on_each_pair's_order": {"agree": 1, "disagree": 0}, "mean_difference": 0.4, "mean_absolute_difference_as_percent_of_the_mean_size": 0.2, "mean_absolute_difference_in_changes_between_members_as_percent_of_their_mean_size": 2.1}}}, {"quantity": "shift from the substrate's own line, of a surface atom that the species has changed, in eV", "methods_and_checks": ["Plane-wave PAW DFT in VASP 6.6.1, as the difference of total energies with and without a core hole, corrected on a surface for the hole's periodic images. Each functional takes the same structure, which r²SCAN+rVV10 in our DFT code relaxed, mostly from a learned potential's proposal. Each element's binding energies are tied to one measured line, so the functionals' agreement on their size shows little, and it's their changes between members that test them. The runs have a frozen core, and on our test molecules r²SCAN's 2p shifts of Al, Si, P and S were on average 6 to 7% larger than all-electron PySCF's, by up to 0.6 eV, and some metals' were off by as large a share or more. A small shift whose initial- and final-state parts nearly cancel can be off by a larger one. A member with unlike atoms of an element gives the sort that its note names. Unless the quantity names an element, that atom can be of another element from one member to the next, as the one that binds comes first. Outside metals each face has its own zero, its vacuum level, so a change of binding energy between faces includes that of their potentials, and spectra wouldn't show it as it stands. Members can differ in their site and coverage, and their own records have the known errors."], "members": [{"member": "Cl", "note": "4f7/2 of surface Ta bonded to 10 Ta, and to B of the species; its sort is unchecked against measurements", "r²SCAN": 0.39, "RPBE": 0.36, "PBEsol": 0.36}, {"member": "H (monomer)", "note": "4f7/2 of surface Ta bonded to H and 10 Ta, and to B of the species; its sort is unchecked against measurements", "r²SCAN": 0.36, "RPBE": 0.34, "PBEsol": 0.33}], "agreement": {"margin": 0.1, "all methods": {"on_each_member's_sign": {"agree": 2, "disagree": 0}, "on_each_pair's_order": {"agree": 0, "disagree": 0, "too_close_to_tell": 1}}, "RPBE against r²SCAN": {"on_each_member's_sign": {"agree": 2, "disagree": 0}, "on_each_pair's_order": {"agree": 0, "disagree": 0, "too_close_to_tell": 1}, "mean_difference": -0.025, "mean_absolute_difference_as_percent_of_the_mean_size": 6.7, "mean_absolute_difference_in_changes_between_members_as_percent_of_their_mean_size": null}, "PBEsol against r²SCAN": {"on_each_member's_sign": {"agree": 2, "disagree": 0}, "on_each_pair's_order": {"agree": 0, "disagree": 0, "too_close_to_tell": 1}, "mean_difference": -0.03, "mean_absolute_difference_as_percent_of_the_mean_size": 8.0, "mean_absolute_difference_in_changes_between_members_as_percent_of_their_mean_size": null}}}]}